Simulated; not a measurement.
{"property": "adsorption energy", "adsorbate": "HCHO", "adsorbate_name": "formaldehyde", "adsorbate_formula": "CH2O", "surface": "bare cubic TaN(100), distorted", "definition": "The energy of the slab with one adsorbate, less those of the relaxed clean slab and the free adsorbate, so that a negative one means binding. It has no zero-point, thermal or spin–orbit term.", "method": "Plane-wave PAW DFT, with a dipole correction and Gaussian smearing of 0.2 eV, extrapolated to none. r²SCAN+rVV10 relaxed the slabs at a cutoff of 570 eV with a Γ-centred 3×3 mesh. rev-vdW-DF2, vdW-DF2 and RPBE each relaxed the lowest structure and its references again, with no search of its own (so a looser form may be lower in it) and with the slab scaled to its own lattice, at 510 eV (570 for vdW-DF2). The free adsorbate is in a box, at Γ with 0.01 eV of smearing. The DFT code's cutoffs are the middle of a smooth edge, and its single points have its search for lower electronic states. The slab's runs have no spin.", "slab": "The slab was cut from the bulk crystal, with 3 atomic layers. The lowest is held at the bulk's places. The best arrangements from annealing with the learned potential PET-MAD-S were at most 0.01 eV lower in DFT. Its cell has 48 Ta and 48 N, and one adsorbate on one side, which is 0.65 per nm².", "search": "The learned potential PET-MAD with D3 and another learned potential proposed poses from 208 starts and 48 further moves. DFT took a few steps in 10 trials, and went on to relax 3. The search was for the whole molecule, and didn't look for its reactions, whose products may lie much lower. Starts were put in contact, so a barrier may lie between the gas and a structure here.", "known_errors": "Against 5 measured energies of small molecules on RuO₂, IrO₂ and TiN, r²SCAN+rVV10 failed our check. It missed them by 0.47 eV on average (41% of their mean), mostly binding too strongly. The other methods' errors in the energies were 31% in rev-vdW-DF2, 17% in vdW-DF2 and 36% in RPBE. Against the RPA on its own structures, on Cu, Ru, Mo and TiN, r²SCAN+rVV10 bound molecules more strongly by 0.42 eV on average (44%, in 38 cases), and atoms and radicals by 0.45 eV (12%, in 17). rev-vdW-DF2 did so by 21% and 13%. In 70 random cases, two searches that were at least as thorough as this one differed by over 0.05 eV in five (by up to 1.2 eV, or about 50%), and in a sixth only one of them found a minimum with the molecule whole. So a lower structure is missed in a few per cent or more. In 25 cases, 1.3 to 2 times the area moved the energy by 0.02 eV on average (1%), and 0.19 at most. On ten metallic faces two more held layers moved CO's and O's energies by 0.06 eV on average (2%), and by 0.13 at most. ", "notes": ["Real cubic TaN has vacancies. This perfect, thin slab distorts, which lifts one top N in four and lowers the energy by about 0.17 eV for each top Ta. That pattern is this cell's, not a measured one, and an adsorbate can change it.", "The energies here count from a higher, metastable form."], "adsorption_energy_eV": {"r²SCAN+rVV10": -2.75, "rev-vdW-DF2": -2.42, "vdW-DF2": -2.2, "RPBE": -1.8}, "agreement": "The 4 functionals agree on the sign. They span 0.95 eV, or 35% of r²SCAN+rVV10's value.", "log10_of_the_desorption_rate_per_s": {"about": "Only an estimate, which takes the binding energy for the barrier. Its prefactor of 1e15 per second is assumed, and could be off by two or three powers of ten. Each 0.1 eV of error in the energy is about another, and r²SCAN+rVV10 mostly binds too strongly, so the true rate is probably higher, and may lie outside the range. A reaction may come first.", "150 °C": {"r²SCAN+rVV10": -18, "range_over_the_functionals": [-18, -6]}, "300 °C": {"r²SCAN+rVV10": -9, "range_over_the_functionals": [-9, -1]}}, "in_r²SCAN+rVV10": {"geometry": {"about": "A bond here is a distance within 0.4 Å of the sum of two covalent radii, or 0.3 Å with H.", "binding": "Its O is bonded to 1 Ta of the surface; its C is bonded to 1 Ta of the surface.", "bonds_to_the_surface": {"adsorbate O (which had bonds to 1 C) to surface Ta (which had 5 N among its neighbours)": {"ang": [1.91], "bond_index_ICOBI": [1.01]}, "adsorbate C (which had bonds to 2 H and 1 O) to surface Ta (which had 5 N among its neighbours)": {"ang": [2.26], "bond_index_ICOBI": [0.74]}}, "height_of_its_lowest_O_over_the_outermost_N_ang": 1.78, "its_most_changed_bonds_free_and_adsorbed_ang": {"C–O": [[1.198, 1.46]], "C–H": [[1.109, 1.098], [1.109, 1.099]]}, "angles_free_and_adsorbed_deg": {"at its bonded C": [[116.0, 122.0, 122.0], [106.9, 107.1, 107.2]]}, "largest_move_in_the_slab_but_for_H_ang": {"N": 0.39}, "shortest_distance_to_its_periodic_images_ang": 10.65}, "parts_of_the_energy_eV": {"straining_the_slab": 0.88, "straining_the_adsorbate": 2.77, "joining_the_two_in_those_shapes": -6.4}, "rVV10's_term_within_the_whole_eV": -0.2, "bader_charges_e": {"net_on_the_adsorbate's_atoms": -1.03, "at_its_closest_bonds_before_and_after": {"adsorbate O (which had bonds to 1 C)": [-1.14, -1.09], "adsorbate C (which had bonds to 2 H and 1 O)": [1.1, 0.1], "surface Ta (which had 5 N among its neighbours)": [1.81, 2.21]}}, "dipole_of_the_free_adsorbate_debye": 2.3, "work_function_clean_and_covered_eV": [3.35, 3.6], "d_band_centre_of_the_clean_site_from_the_fermi_level_eV": {"Ta": 0.54}, "vibrations": {"about": "Harmonic and unscaled. The slab is fixed. Modes against the surface are rough, and those under 100 cm⁻¹ aren't listed.", "free_per_cm": [2906, 2856, 1813, 1530, 1265, 1194], "adsorbed_per_cm": [2999, 2946, 1422, 1187, 1176, 860, 598, 575, 472, 256, 238, 177], "change_of_zero_point_energy_on_adsorption_eV": 0.08}, "other_relaxed_structures": [{"binding": "Its O is bonded to 1 Ta of the surface; its C is bonded to 1 Ta of the surface.", "closest_bonds": ["adsorbate O (which had bonds to 1 C) to surface Ta (which had 5 N among its neighbours), 1.91 Å", "adsorbate C (which had bonds to 2 H and 1 O) to surface Ta (which had 5 N among its neighbours), 2.27 Å"], "energy_from_the_same_zero_eV": -2.67}, {"binding": "Its O is bonded to 2 Ta of the surface; its C is bonded to 1 N of the surface. Within the slab 3 Ta–N bonds opened.", "closest_bonds": ["adsorbate O (which had bonds to 1 C) to surface Ta (which had 5 N among its neighbours), 2.15 Å", "adsorbate O (which had bonds to 1 C) to surface Ta (which had 5 N among its neighbours), 2.15 Å"], "energy_from_the_same_zero_eV": -2.32}], "structure": {"about": "In Å, from the slab's nearest atom, with z along the outward normal.", "cell_ang": [[12.409, 0.0, 0.0], [0.0, 12.409, 0.0], [0.0, 0.0, 22.0]], "adsorbate": ["C -0.15 -1.98 1.98", "O -0.16 -0.53 1.83", "H -1.08 -2.24 2.51", "H 0.69 -2.23 2.65"], "nearest_atoms_of_the_slab": ["Ta 0.00 0.00 0.00", "Ta 0.00 -2.84 -0.10", "N 1.68 -1.46 0.02", "N -1.71 -1.46 -0.25", "N 1.45 1.66 0.07", "N -1.63 1.65 -0.13", "N 1.45 -4.54 0.07", "N -1.63 -4.55 -0.13", "Ta -3.30 -3.12 -0.28", "Ta -3.28 0.20 -0.29", "Ta 2.98 0.16 -0.31", "Ta 3.02 -3.08 -0.32"]}}, "as_the_other_functionals_relaxed_it": {"rev-vdW-DF2": {"lattice_longer_by_percent": 0.4, "bond_from_its_O_to_Ta_ang": 1.92}, "vdW-DF2": {"lattice_longer_by_percent": 2.9, "bond_from_its_O_to_Ta_ang": 1.94, "clean_slab's_largest_move_from_r²SCAN+rVV10's_scaled_one_ang": 0.5, "note": "Relaxed again without the adsorbate, its slab ended 0.04 eV below its first form in this functional, and its energies count from that lower one."}, "RPBE": {"lattice_longer_by_percent": 1.2, "bond_from_its_O_to_Ta_ang": 1.93}}, "orbital_levels_from_the_vacuum_eV": {"about": "An empty level within 1.2 eV of the vacuum is left out.", "r²SCAN+rVV10": {"free_adsorbate": {"highest_filled": -6.51, "lowest_empty": -2.29}}}, "runs_below": "They are those on the slab with its adsorbate, and any that ran out of memory. The references' had like inputs, and are left out with their warnings. The first steps were stopped after six on purpose, which the DFT code can call a failure.", "run_times": ["run in the DFT code that needed more memory, 15 runs: 131 to 692 s each on 8 vCPUs (AMD EPYC, Intel Xeon).", "relaxations with a learned potential, and not DFT (100 atoms): 22 s on one shared H100.", "search for poses with the learned potential PET-MAD-S 1.6.0 and D3 (100 atoms): 811 s on 16 vCPUs (AMD EPYC).", "r²SCAN+rVV10 first steps from several poses in the DFT code, 3 runs (100 atoms): 1,983 to 3,665 s each on 16 vCPUs (Intel Xeon).", "r²SCAN+rVV10 relaxation, 3 runs (100 atoms): 596 to 1,376 s each on 16 vCPUs (AMD EPYC, Intel Xeon).", "r²SCAN+rVV10 forces at displaced structures, for vibrations, in the DFT code (100 atoms): 6,658 s on 16 vCPUs (Intel Xeon).", "r²SCAN+rVV10 single point, 3 runs (100 atoms): 397 to 844 s each on 16 vCPUs (AMD EPYC).", "rev-vdW-DF2 relaxation (100 atoms): 536 s on 16 vCPUs (Intel Xeon).", "rev-vdW-DF2 single point (100 atoms): 375 s on 16 vCPUs (Intel Xeon).", "vdW-DF2 relaxation (100 atoms): 679 s on 16 vCPUs (Intel Xeon).", "vdW-DF2 single point (100 atoms): 335 s on 16 vCPUs (Intel Xeon).", "RPBE relaxation (100 atoms): 586 s on 8 vCPUs (AMD EPYC).", "RPBE single point (100 atoms): 169 s on 16 vCPUs (AMD EPYC)."]}